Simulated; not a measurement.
{"formula": "Mg2RhSi2", "space_group": "C2/m", "property": "Bader charges", "method": {"name": "r²SCAN, with Bader's analysis of the density", "program": "our DFT code", "known_error": "In our tests on over 100 crystals, our DFT code's and VASP's mean charges of an element differed by 0.01 e in the median, and by about 0.3 e at most, in perchlorates, where our DFT code's match a calculation with all the electrons."}, "notes": ["Sites are numbered by element in the order of the structure's list, and are given only where an element's atoms differ by 0.05 e or more.", "A Bader charge is not an oxidation state: in a salt it's usually smaller, and in an alloy it also counts how the atoms share the space.", "Our own script averages the atoms' charges, and gives any maximum of the density on a bond between two like atoms of a non-metal or metalloid to those atoms.", "Electrons between the atoms, as in an electride, count as an atom's unless the density has a maximum there."], "structure": {"cell": {"a": 9.809, "b": 4.048, "c": 9.502, "beta": 117.89}, "sites": [["Mg", "4i", 0.0045, 0, 0.18], ["Mg", "4i", 0.1927, 0, 0.6072], ["Rh", "4i", 0.2734, 0, 0.1344], ["Si", "4i", 0.3632, 0, 0.9411], ["Si", "4i", 0.4882, 0, 0.6177]], "relaxed_in": "r²SCAN", "starting_structure": "a calculated one from the Open Quantum Materials Database"}, "values": {"mean_charges_e": {"Mg": 1.61, "Rh": -1.75, "Si": -0.73}, "charges_of_unlike_sites_e": {"Si1": 0.01, "Si2": -1.48}, "mean_basin_volumes_Å3": {"Mg": 6.3, "Rh": 24.5, "Si": 23.2}}, "ground_state": {"method": "r²SCAN", "program": "our DFT code", "energy_above_hull_meV_per_atom": 11, "magnetic_order": "none"}, "run_times": {"this_property": ["Our DFT code, r²SCAN single point with Bader charges (10 atoms, 540 k-points): 11 s on 16 vCPUs (AMD EPYC)."]}}